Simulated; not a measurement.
{"formula": "CaMnO(AsO4)", "space_group": "P2_12_12_1", "property": "Bader charges", "method": {"name": "r²SCAN+U (U = 1.7 eV on Mn), with Bader's analysis of the density", "program": "our DFT code", "known_error": "In our tests on over 100 crystals, our DFT code's and VASP's mean charges of an element differed by 0.01 e in the median, and by about 0.3 e at most, in perchlorates, where our DFT code's match a calculation with all the electrons."}, "notes": ["Sites are numbered by element in the order of the structure's list, and are given only where an element's atoms differ by 0.05 e or more.", "A Bader charge is not an oxidation state: in a salt it's usually smaller, and in an alloy it also counts how the atoms share the space.", "Our own script averages the atoms' charges, and gives any maximum of the density on a bond between two like atoms of a non-metal or metalloid to those atoms.", "The remaining notes are on the crystal's structure and ground state.", "In our tests on oxides, the gap in r²SCAN with a U missed measured ones by 0.5 eV on average, and was about as often too wide as too narrow.", "r²SCAN+U can choose the wrong magnetic order, or give one to a crystal that really has none."], "caution": "The crystal's structure or ground state is in some doubt; see the notes after the results.", "values": {"mean_charges_e": {"Ca": 1.66, "Mn": 1.85, "As": 2.8, "O": -1.26}, "charges_of_unlike_sites_e": {"O1": -1.18, "O2": -1.3, "O3": -1.28, "O4": -1.27, "O5": -1.28}, "mean_basin_volumes_Å3": {"Ca": 12.3, "Mn": 7.9, "As": 7.5, "O": 14.4}}, "structure": {"cell": {"a": 5.857, "b": 7.59, "c": 8.95}, "sites": [["Ca", "4a", 0.0203, 0.1574, 0.1651], ["Mn", "4a", 0.2497, 0.254, 0.504], ["As", "4a", 0.0203, 0.6028, 0.6931], ["O", "4a", 0.0054, 0.1346, 0.4206], ["O", "4a", 0.0092, 0.9245, 0.9223], ["O", "4a", 0.0942, 0.7671, 0.5774], ["O", "4a", 0.2339, 0.1311, 0.7193], ["O", "4a", 0.2453, 0.5814, 0.8107]], "relaxed_in": "r²SCAN+U (U = 1.7 eV on Mn)", "starting_structure": "a calculated one from the Materials Project"}, "ground_state": {"method": "r²SCAN+U", "program": "our DFT code", "energy_above_hull_meV_per_atom": 24, "magnetic_order": "ferromagnetic"}, "notes_on_the_results": {"notes": ["The remaining notes are on the crystal's structure and ground state.", "The crystal lies 24 meV per atom above another structure of this formula, one from our own calculations in space group C2/c.", "The gap depends on the magnetic order: on the k-points of the final runs in r²SCAN+U, an order with opposed spins at +0.5 meV per Mn has a gap about 0.3 eV wider than the given order's."]}, "run_times": {"this_property": ["Our DFT code, r²SCAN+U single point with Bader charges (32 atoms, 128 k-points, spin-polarised): 2.1 min on 16 vCPUs (AMD EPYC)."]}}